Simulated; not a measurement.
{"formula": "WOF4", "space_group": "I4", "property": "electric field gradients and quadrupole couplings", "method": {"name": "r²SCAN+rVV10", "program": "dft", "known_error": "In our tests on 74 crystals, 83 quadrupole couplings of various elements lay typically 10% from the measured ones, and within 25% four times in five, though small ones can be far off."}, "notes": ["The gradients are for atoms at rest. Vzz is the tensor's principal value of largest size. A coupling is the size of eQVzz/h, for the isotope's tabulated quadrupole moment Q (Stone, IAEA, INDC(NDS)-0833, 2021).", "Spin–orbit coupling is left out, which can move the gradients at and beside W. In our tests it moved some heavy elements' by next to nothing, and Bi's in Bi₂Se₃ by over half.", "We haven't compared a gradient at W with measurement, so the known error doesn't cover it.", "The remaining notes are on the crystal's structure and ground state.", "In a wide-gap oxide of Ti, V, Nb, Ta, Mo or W, the gap in r²SCAN+rVV10 is typically 0 to 15% below the measured edge of absorption, by our tests.", "With spin–orbit coupling a gap in r²SCAN+rVV10 is usually too narrow, so it needn't be nearer the real one than the gap without."], "structure": {"cell": {"a": 6.317, "c": 3.955}, "sites": [["W", "2a", 0, 0, 0], ["O", "2a", 0, 0, 0.4346], ["F", "8c", 0.0857, 0.2746, 0.9186]], "relaxed_in": "r²SCAN+rVV10", "starting_structure": "a calculated one from the Materials Project"}, "values": {"sites": {"W": {"Vzz_1e21_V_per_m2": 16.5, "asymmetry": 0.0}, "O": {"Vzz_1e21_V_per_m2": 1.15, "asymmetry": 0.0, "Vzz_axis": "along c (towards a neighbouring W)", "isotope": "17O", "quadrupole_coupling_size_MHz": 0.714, "highest_NQR_line_MHz": 0.214}, "F": {"Vzz_1e21_V_per_m2": 7.07, "asymmetry": 0.23}}}, "ground_state": {"method": "r²SCAN+rVV10", "program": "dft", "energy_above_hull_meV_per_atom": 0, "magnetic_order": "none"}, "notes_on_the_results": {"notes": ["By Löwdin's projections, O's p orbital along the axis of Vzz holds 1.57 electrons, and the two across it 1.59 each on average. These counts move charge from anions to cations, so they compare only between sites with like neighbours, and to about 0.03 electron. In our tests an imbalance of under 0.2 electron followed the gradient poorly."]}, "run_times": {"this_property": ["r²SCAN+rVV10 single point with electric field gradients (6 atoms, 500 k-points): 12 s on 4 vCPUs (AMD EPYC).", "r²SCAN+rVV10 single point (6 atoms, 500 k-points): 8 s on 4 vCPUs (AMD EPYC).", "Together these used 80 vCPU-seconds."]}}